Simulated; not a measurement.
{"formula": "NbRh2Pt6", "space_group": "C2/m", "property": "Bader charges", "method": {"name": "r²SCAN, with Bader's analysis of the density", "program": "our DFT code", "known_error": "In our tests on over 100 crystals, our DFT code's and VASP's mean charges of an element differed by 0.01 e in the median, and by about 0.3 e at most, in perchlorates, where our DFT code's match a calculation with all the electrons."}, "notes": ["Sites are numbered by element in the order of the structure's list, and are given only where an element's atoms differ by 0.05 e or more.", "A Bader charge is not an oxidation state: in a salt it's usually smaller, and in an alloy it also counts how the atoms share the space.", "Our own script averages the atoms' charges, and gives any maximum of the density on a bond between two like atoms of a non-metal or metalloid to those atoms.", "Electrons between the atoms, as in an electride, count as an atom's unless the density has a maximum there.", "The values leave out spin–orbit coupling."], "caution": "The crystal's structure or ground state is in some doubt; see the notes after the results.", "values": {"mean_charges_e": {"Nb": 1.67, "Rh": -0.01, "Pt": -0.28}, "charges_of_unlike_sites_e": {"Pt1": -0.23, "Pt2": -0.49, "Pt3": -0.11}, "mean_basin_volumes_Å3": {"Nb": 11.4, "Rh": 14.1, "Pt": 16.1}}, "structure": {"cell": {"a": 8.842, "b": 3.895, "c": 8.337, "beta": 108.64}, "sites": [["Nb", "2a", 0, 0, 0], ["Rh", "4i", 0.3413, 0, 0.7829], ["Pt", "4i", 0.004, 0, 0.6745], ["Pt", "4i", 0.3321, 0, 0.1097], ["Pt", "4i", 0.3349, 0, 0.4496]], "relaxed_in": "r²SCAN", "starting_structure": "a calculated one from the Alexandria database"}, "ground_state": {"method": "r²SCAN", "program": "our DFT code", "energy_above_hull_meV_per_atom": 62, "magnetic_order": "ferromagnetic", "kind_of_order_is_decided_in_this_method": false}, "notes_on_the_results": {"notes": ["The remaining notes are on the crystal's structure and ground state.", "The crystal lies 62 meV per atom above another structure of this formula, one from Alexandria in space group P4_2/mnm.", "The magnetic order is undecided, since the lowest states are too close to rank with confidence. DFT often gives a metal weak moments that the real one lacks, so this one's may not be real.", "The moments vanish in a run with spin–orbit coupling, so the magnetic order that is given may exist only without it."]}, "run_times": {"this_property": ["Our DFT code, r²SCAN single point with Bader charges (9 atoms, 675 k-points, spin-polarised): 68 s on 16 vCPUs (Intel Xeon)."]}}